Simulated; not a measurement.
{"formula": "Y3Rh8Cu", "space_group": "R3m", "property": "plasma frequency and Fermi velocity", "method": {"name": "r²SCAN", "program": "The DFT code and BoltzTraP2 26.3.1", "known_error": "In our tests on 28 metals, its plasma frequencies missed the measured ones by 13% in the median and were mostly too high, most of all in the magnets Fe and FeSn, at 1.7 and 2.6 times the measured."}, "notes": ["BoltzTraP2 interpolated the bands from 2128 irreducible k-points. The sums over the Fermi surface are at 300 K, without spin–orbit coupling. The plasma frequency is Drude's, unscreened. All electrons are taken to have one mean free path λ, which isn't calculated. Correlations that make electrons heavier are left out."], "values": {"plasma_frequency_eV": 4.03, "rms_fermi_velocity_1e5_m_per_s": 4.09, "resistivity_times_mean_free_path_1e-16_ohm_m2": 13.0, "lowest_plasma_frequency_eV": 3.69, "highest_plasma_frequency_eV": 4.2, "resistivity_times_mean_free_path_along_best_axis_1e-16_ohm_m2": 12.2, "resistivity_times_mean_free_path_along_worst_axis_1e-16_ohm_m2": 15.2}, "structure": {"cell": {"a": 5.246, "c": 25.623}, "sites": [["Y", "3a", 0, 0, 0], ["Y", "3a", 0, 0, 0.1302], ["Y", "3a", 0, 0, 0.5168], ["Rh", "3a", 0, 0, 0.3176], ["Rh", "3a", 0, 0, 0.8179], ["Rh", "9b", 0.1669, 0.8331, 0.4006], ["Rh", "9b", 0.167, 0.833, 0.9022], ["Cu", "3a", 0, 0, 0.6434]], "relaxed_in": "r²SCAN", "starting_structure": "a calculated one from the Alexandria database"}, "ground_state": {"method": "r²SCAN", "program": "dft", "energy_above_hull_meV_per_atom": 58, "magnetic_order": "none"}, "notes_on_the_results": {"notes": ["The plasma frequency is 4.20 eV in the ab plane and 3.69 along c, with a root mean square of 4.03. On their own k-mesh, these sums have 0.63 states per eV and atom at the Fermi level.", "The resistivity times λ is 12.2 × 10⁻¹⁶ Ω m² in the ab plane and 15.2 along c, with a harmonic mean of 13.0."]}, "run_times": {"this_property": ["r²SCAN single point with band energies (12 atoms, 256 k-points, bands at 48 k-points): 47 s on 4 vCPUs (Intel Xeon).", "r²SCAN single point with band energies, 10 runs (12 atoms, 256 k-points): from 10 s (bands at 132 k-points) to 69 s (bands at 320 k-points) on 16 vCPUs, summing to 7.3 min.", "BoltzTraP2, band interpolation and Boltzmann transport, 5 runs (12 atoms): from 3 s (9 bands, 48 irreducible k-points) to 25 s (9 bands, 2,128 irreducible k-points) on 4 vCPUs (AMD EPYC), summing to 41 s.", "Together these used 2.0 vCPU-hours."]}}